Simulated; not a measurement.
{"formula": "Ru2O3F3", "space_group": "R-3", "property": "electric field gradients and quadrupole couplings", "method": {"name": "r²SCAN", "program": "dft", "known_error": "In our tests on 74 crystals, none a known magnet or with a U, 83 quadrupole couplings lay typically 10% from the measured ones, but small ones can be far off, and in four salts with nearly degenerate d orbitals Fe's Mössbauer splittings were mostly 1.6 to 3 times too large."}, "notes": ["The gradients are for atoms at rest. Vzz is the tensor's principal value of largest size. A coupling is the size of eQVzz/h, for the isotope's tabulated quadrupole moment Q (Stone, IAEA, INDC(NDS)-0833, 2021). A site's number counts its element's sites in the structure's order.", "The remaining notes are on the crystal's structure and ground state.", "r²SCAN can choose the wrong magnetic order, or give one to a crystal that really has none."], "caution": "The crystal's structure or ground state is in some doubt; see the notes after the results.", "values": {"sites": {"Ru1": {"Vzz_1e21_V_per_m2": -2.99, "asymmetry": 0.51, "isotope": "101Ru", "quadrupole_coupling_size_MHz": 33.3, "highest_NQR_line_MHz": 9.54}, "Ru2": {"Vzz_1e21_V_per_m2": -10.8, "asymmetry": 0.73, "isotope": "101Ru", "quadrupole_coupling_size_MHz": 120, "highest_NQR_line_MHz": 33.3}, "O1": {"Vzz_1e21_V_per_m2": 8.93, "asymmetry": 0.37, "isotope": "17O", "quadrupole_coupling_size_MHz": 5.53, "highest_NQR_line_MHz": 1.62}, "O2": {"Vzz_1e21_V_per_m2": 8.83, "asymmetry": 0.24, "isotope": "17O", "quadrupole_coupling_size_MHz": 5.47, "highest_NQR_line_MHz": 1.62}, "F1": {"Vzz_1e21_V_per_m2": 15.8, "asymmetry": 0.13}, "F2": {"Vzz_1e21_V_per_m2": 15.8, "asymmetry": 0.17}}}, "structure": {"cell": {"a": 10.445, "c": 12.703}, "sites": [["Ru", "6c", 0, 0, 0.2338], ["Ru", "18f", 0.0004, 0.4964, 0.2371], ["O", "18f", 0.025, 0.8609, 0.165], ["O", "18f", 0.0351, 0.7717, 0.4637], ["F", "18f", 0.0257, 0.8622, 0.6632], ["F", "18f", 0.0387, 0.7765, 0.9627]], "relaxed_in": "r²SCAN", "starting_structure": "a calculated one from the Alexandria database"}, "ground_state": {"method": "r²SCAN", "program": "dft", "energy_above_hull_meV_per_atom": 23, "magnetic_order": "antiferromagnetic"}, "notes_on_the_results": {"notes": ["By Löwdin's projections, O1's p orbital along the axis of Vzz holds 1.43 electrons, and the two across it 1.63 each on average; O2's p orbital along the axis of Vzz holds 1.43 electrons, and the two across it 1.63 each on average. These counts move charge from anions to cations, so they compare only between sites with like neighbours, and to about 0.03 electron. In our tests such counts followed large changes of a gradient, but not always those of about 10%.", "The gradients are those of the magnetic state, whose order, uneven filling of the orbitals or slight distortion can give a site a gradient or an asymmetry that the structure's symmetry forbids. Where it makes a site's atoms differ, the largest is given. Vzz runs from +7.50 to +8.93 at O1, from +7.33 to +8.83 at O2 and from −10.8 to +5.4 at Ru2. An NQR line leaves out the hyperfine field of that order, which would split it.", "The remaining notes are on the crystal's structure and ground state.", "In its magnetic order, a distortion strains the crystal by up to 0.4% and shifts atoms by up to 0.09 Å, which is averaged out in the structure that is given.", "Without a U, the gap in r²SCAN of a compound with moments on an open d shell can be several times too narrow.", "The ground state leaves out spin–orbit coupling, which is strong on Ru, and can change or remove the moments, and with them the order and any gap."]}, "run_times": {"this_property": ["r²SCAN single point with electric field gradients (32 atoms, 96 k-points, spin-polarised): 2.6 min on 16 vCPUs (AMD EPYC).", "r²SCAN single point (32 atoms, 96 k-points, spin-polarised): 3.0 min on 16 vCPUs (AMD EPYC).", "Together these used 89 vCPU-minutes."]}}